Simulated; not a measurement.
{"formula": "CuRuO3F", "space_group": "P-1", "property": "relaxed structure and formation energy", "method": {"name": "r²SCAN+U (U = 3 eV on Cu)", "program": "dft", "known_error": "On oxides, oxysalts and halides of mono- and divalent Cu in our tests, each left out of the fit of its elements' energies, it missed measured formation enthalpies by 0.02 eV per atom on average. Its competing phases and elements may have used any of our builds. Put on one zero, their energies agreed within 0.13 meV per atom in nine of ten, but about one magnetic run in fifty ended in another state."}, "notes": ["A learned potential took the relaxation's first steps, and DFT finished it. No distortion of lower symmetry was looked for, except any that an order of spins or orbitals brings, so the crystal may be unstable against one.", "The hull is built from a list of measured and predicted phases of these elements, in the same method. Most of those were relaxed by a learned potential and then loosely by DFT, which in a few left the potential's cell as it was.", "The energies of the metals with a U, and of O₂, F₂ and Cl₂, each have a shift that is fitted to measured formation enthalpies.", "A label such as O1 counts that element's sites, in the structure's order.", "The formation energy is relative to Cu's fitted energy, hcp Ru, O₂'s fitted energy and F₂'s fitted energy.", "Our list of phases has no other structure of this formula, so none was compared.", "Its gap is called direct or indirect in the zone of the magnetic cell, which is twice as large as the crystal's primitive cell and folds its bands.", "The calculation leaves out spin–orbit coupling, which is strong on Ru, and can change or remove the moments, and with them the order and any gap.", "r²SCAN+U can choose the wrong magnetic order, or give one to a crystal that really has none.", "Where Cu is beyond divalent, the gap and the moments can be false: r²SCAN with a U gave both to LaCuO₃, whose films are paramagnetic metals (Wang et al., arXiv:2504.07369, 2025)."], "caution": "Some of these results are doubtful; see the notes after them.", "values": {"formation_energy_eV_per_atom": -1.19, "energy_above_hull_meV_per_atom": 81, "band_gap_eV": 0.79, "gap_is_direct": false, "least_direct_gap_eV": 0.91, "density_g_per_cm3": 5.48, "volume_Å3_per_atom": 11.7, "magnetic_order": "antiferromagnetic", "kind_of_order_is_decided_in_this_method": true, "net_moment_μB_per_formula_unit": 0.0, "dimensions_of_bonding": 3, "is_polar": false, "nearest_neighbours_Å": {"Ru–O": 1.78, "Cu–O": 1.88, "Cu–F": 1.99}, "neighbours": {"Cu": "3 O (1 at 1.88, 1 at 1.92 and 1 at 1.96 Å) and 2 F at 1.99 and 2.54 Å [distorted CuO₃F₂ square pyramid]", "Ru": "5 O at 1.78 to 2.11 Å and 1 F at 2.05 Å [RuO₅F octahedron, uneven bonds, angles 76 to 102°]", "O1": "1 Ru at 1.87 Å and 2 Cu at 1.92 and 1.96 Å", "O2": "3 Ru (2 at 1.94 and 1 at 2.11 Å)", "O3": "1 Ru at 1.78 Å and 1 Cu at 1.88 Å (Ru–O–Cu 150°)", "F": "2 Cu at 1.99 and 2.54 Å and 1 Ru at 2.05 Å"}, "shortest_distances_of_other_pairs_Å": {"Cu–Cu": 2.93, "Ru–Ru": 3.12, "Cu–Ru": 3.31}, "lowest_mixture_of_other_formulas": [{"formula": "Ru2O5", "space_group": "C2/c", "share_of_atoms": 0.583, "formation_energy_eV_per_atom": -1.136, "structure_is_from": "Alexandria"}, {"formula": "Cu2OF2", "space_group": "C2/c", "share_of_atoms": 0.417, "formation_energy_eV_per_atom": -1.458, "structure_is_from": "our own calculations"}], "energy_above_that_mixture_meV_per_atom": 81}, "structure": {"cell": {"a": 3.778, "b": 6.376, "c": 6.448, "alpha": 65.89, "beta": 86.76, "gamma": 82.18}, "sites": [["Cu", "2i", 0.2142, 0.3521, 0.2022], ["Ru", "2i", 0.2419, 0.1544, 0.7992], ["O", "2i", 0.1933, 0.4026, 0.8878], ["O", "2i", 0.2476, 0.9151, 0.141], ["O", "2i", 0.2312, 0.3258, 0.5021], ["F", "2i", 0.3297, 0.86, 0.7372]], "relaxed_in": "r²SCAN+U (U = 3 eV on Cu)", "before_relaxation": {"source": "a calculated one from the Open Quantum Materials Database", "space_group": "P-1", "cell": {"a": 3.705, "b": 6.329, "c": 6.376, "alpha": 65.26, "beta": 87.45, "gamma": 83.15}, "sites": [["Cu", "2i", 0.2227, 0.3466, 0.2048], ["Ru", "2i", 0.2401, 0.1656, 0.7869], ["O", "2i", 0.201, 0.4145, 0.8843], ["O", "2i", 0.2483, 0.9153, 0.1403], ["O", "2i", 0.2595, 0.3591, 0.4881], ["F", "2i", 0.314, 0.8738, 0.7126]]}}, "notes_on_the_results": {"notes": ["Through its 3 O and 2 F, Cu shares an edge with 1 Cu, and corners with 2 Cu (Cu–F–Cu 113°) and 5 Ru. Through its 5 O and 1 F, Ru shares edges with 2 Ru, and corners with 5 Cu and 2 Ru (Ru–O–Ru 153°).", "Occupations of the d shells' natural orbitals, out of 1 for each spin, with U = 3 eV on Cu: Cu, majority 0.99 × 4, 0.98 and minority 1.00, 0.99 × 2, 0.98, 0.35.", "The electrons with a U may settle in several states, and this is the lowest that a search found in this cell.", "The crystal has moments on Ru, which has no U, and in our tests on such compounds the gap in r²SCAN+U was typically a third of HSE06's."]}, "run_times": {"relaxation_and_ground_state": ["The learned potential PET-MAD, first guess at the structure, which DFT may not use (12 atoms): 12 s on 4 vCPUs (Intel Xeon).", "r²SCAN+U single point, 2 runs (12 atoms, 72 k-points, spin-polarised): 22 to 27 s each on 4 vCPUs (AMD EPYC).", "r²SCAN+U single point, 45 runs: from 8 s (12 atoms, 200 k-points, light settings) to 47 s (12 atoms, 637 k-points, spin-polarised) on 16 vCPUs (AMD EPYC), summing to 14 min.", "r²SCAN+U search for the lowest filling of the orbitals, 2 runs (spin-polarised, light settings): 17 s (24 atoms, 12 k-points) and 2.5 min (12 atoms, 24 k-points) on 4 vCPUs (AMD EPYC).", "r²SCAN+U relaxation, 2 runs (spin-polarised): 38 s (24 atoms, 80 k-points, 7 steps) and 86 s (12 atoms, 300 k-points, 10 steps) on 16 vCPUs (AMD EPYC).", "r²SCAN+U single point with band energies, 3 runs (24 atoms, 150 k-points, spin-polarised): from 28 s (bands at 30 k-points) to 56 s (bands at 260 k-points) on 16 vCPUs (AMD EPYC), summing to 2.0 min.", "Together these used 5.0 vCPU-hours."]}}